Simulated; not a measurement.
{"formula": "AgMg2Nb2O8", "space_group": "P-1", "property": "relaxed structure and formation energy", "method": {"name": "r²SCAN", "program": "dft", "known_error": "On oxides and halides in our tests, it missed measured formation enthalpies by 0.07 eV per atom and volumes by 1% on average. Its competing phases and elements may have used any of our builds. Put on one zero, their energies agreed within 0.13 meV per atom in nine of ten, but about one magnetic run in fifty ended in another state."}, "notes": ["The hull is built from a list of measured and predicted phases of these elements, in the same method. Most of those were relaxed by a learned potential and then loosely by DFT, which in a few left the potential's cell as it was.", "In our tests the cohesive energies of 22 transition metals missed by 0.4 eV per atom on average, and a compound carries its elements' errors in proportion.", "A label such as Mg1 counts that element's sites, in the structure's order.", "The formation energy is relative to fcc Ag, hcp Mg, bcc Nb and O₂ molecules.", "Our list of phases has no other structure of this formula, so none was compared.", "The relaxed crystal is itself among the listed phases, one from the Materials Project.", "Its gap is called direct or indirect in the zone of the magnetic cell, which is twice as large as the crystal's primitive cell and folds its bands.", "r²SCAN can choose the wrong magnetic order, or give one to a crystal that really has none."], "caution": "Some of these results are doubtful; see the notes after them.", "structure": {"cell": {"a": 5.154, "b": 6.081, "c": 10.176, "alpha": 103.83, "beta": 91.02, "gamma": 90.75}, "sites": [["Ag", "2i", 0.249, 0.3392, 0.5014], ["Mg", "2i", 0.2481, 0.5891, 0.9565], ["Mg", "2i", 0.2542, 0.1295, 0.0398], ["Nb", "2i", 0.2345, 0.9722, 0.7426], ["Nb", "2i", 0.2641, 0.6952, 0.2543], ["O", "2i", 0.05, 0.9057, 0.1209], ["O", "2i", 0.0635, 0.2125, 0.6588], ["O", "2i", 0.0779, 0.7327, 0.6286], ["O", "2i", 0.1205, 0.444, 0.1133], ["O", "2i", 0.3782, 0.8485, 0.8866], ["O", "2i", 0.4158, 0.5403, 0.3708], ["O", "2i", 0.4439, -0.0116, 0.3406], ["O", "2i", 0.4537, 0.3053, 0.8837]], "relaxed_in": "r²SCAN", "before_relaxation": {"source": "a calculated one from the Materials Project", "space_group": "P-1", "cell": {"a": 5.248, "b": 6.165, "c": 10.403, "alpha": 105.67, "beta": 91.58, "gamma": 90.55}, "sites": [["Ag", "2i", 0.2477, 0.3323, 0.4994], ["Mg", "2i", 0.2459, 0.5857, 0.955], ["Mg", "2i", 0.2512, 0.132, 0.0414], ["Nb", "2i", 0.2312, 0.9621, 0.7444], ["Nb", "2i", 0.2638, 0.7092, 0.2544], ["O", "2i", 0.0502, 0.9123, 0.1195], ["O", "2i", 0.0614, 0.1936, 0.6608], ["O", "2i", 0.0759, 0.7132, 0.6268], ["O", "2i", 0.1244, 0.4493, 0.1136], ["O", "2i", 0.3794, 0.8405, 0.8889], ["O", "2i", 0.4171, 0.57, 0.3739], ["O", "2i", 0.4454, 0.0122, 0.3385], ["O", "2i", 0.4543, 0.2981, 0.8837]]}}, "values": {"formation_energy_eV_per_atom": -2.49, "energy_above_hull_meV_per_atom": 69, "cohesive_energy_eV_per_atom": 5.71, "band_gap_eV": 0.77, "gap_is_direct": false, "least_direct_gap_eV": 0.78, "density_g_per_cm3": 5.04, "volume_Å3_per_atom": 11.91, "magnetic_order": "antiferromagnetic", "kind_of_order_is_decided_in_this_method": true, "net_moment_μB_per_formula_unit": 0.0, "dimensions_of_bonding": 3, "is_polar": false, "nearest_neighbours_Å": {"Nb–O": 1.8, "Mg–O": 1.99, "Ag–O": 2.1}, "neighbours": {"Ag": "6 O (4 at 2.10 to 2.19 and 2 at 2.58 to 2.61 Å) [AgO₆ octahedron, uneven bonds, angles 81 to 105°]", "Mg1": "6 O (5 at 1.99 to 2.19 and 1 at 2.47 Å) [MgO₆ octahedron, uneven bonds, angles 75 to 112°]", "Mg2": "6 O at 2.02 to 2.36 Å [MgO₆ octahedron, uneven bonds, angles 76 to 109°]", "Nb1 and Nb2": "6 O (5 at 1.80 to 2.06 and 1 at 2.35 to 2.44 Å) [NbO₆ octahedron, uneven bonds, angles 73 to 105°]", "O1": "3 Mg (1 at 2.04, 1 at 2.22 and 1 at 2.47 Å) and 2 Nb at 2.06 and 2.35 Å", "O2": "2 Nb at 1.95 and 2.06 Å and 1 Ag at 2.17 Å", "O3": "1 Nb at 1.80 Å and 2 Ag at 2.10 and 2.61 Å", "O4 and O5": "1 Nb at 1.94 to 1.96 Å and 3 Mg at 1.99 to 2.13 Å", "O6": "1 Nb at 1.85 Å and 2 Ag at 2.16 and 2.19 Å", "O7": "2 Nb at 1.91 and 2.00 Å (113° apart) and 1 Ag at 2.58 Å", "O8": "3 Mg (1 at 2.03, 1 at 2.19 and 1 at 2.36 Å) and 2 Nb at 2.04 and 2.44 Å"}, "shortest_distances_of_other_pairs_Å": {"Mg–Nb": 2.94, "Mg–Mg": 2.99, "Ag–Ag": 3.23, "Nb–Nb": 3.26, "Ag–Nb": 3.54}, "lowest_mixture_of_other_formulas": [{"formula": "MgNb2O6", "space_group": "Pbcn", "share_of_atoms": 0.462, "formation_energy_eV_per_atom": -2.993, "structure_is_from": "the Materials Project"}, {"formula": "Mg4Nb2O9", "space_group": "P-3c1", "share_of_atoms": 0.385, "formation_energy_eV_per_atom": -3.001, "structure_is_from": "the Materials Project"}, {"formula": "AgO", "space_group": "P2_1/c", "share_of_atoms": 0.154, "formation_energy_eV_per_atom": -0.156, "structure_is_from": "the Materials Project"}], "energy_above_that_mixture_meV_per_atom": 69}, "notes_on_the_results": {"notes": ["DFT reaches this structure both by itself and after a learned potential has taken the relaxation's first steps. No distortion of lower symmetry was looked for, except any that an order of spins or orbitals brings, so the crystal may be unstable against one.", "Through its 6 O, Ag shares edges with 2 Ag, and corners with 8 Nb. Through its 6 O, each Mg shares a face with 1 Nb, edges with 6 Mg, and corners with 6 Nb. Through its 6 O, each Nb shares a face with 1 Mg, edges with 2 Nb, and corners with 4 Ag and 6 Mg.", "Without a U, the gap in r²SCAN of a compound with moments on an open d shell can be several times too narrow."]}, "run_times": {"relaxation_and_ground_state": ["The learned potential PET-MAD, first guess at the structure, which DFT may not use (26 atoms): 19 s on 4 vCPUs (AMD EPYC).", "r²SCAN single point, 28 runs: from 8 s (26 atoms, 48 k-points, light settings) to 44 s (52 atoms, 25 k-points, spin-polarised, light settings) on 16 vCPUs (AMD EPYC), summing to 9.5 min.", "r²SCAN relaxation, 2 runs (26 atoms, spin-polarised, 7 steps): 24 s (36 k-points) and 33 s (60 k-points) on 16 vCPUs (AMD EPYC).", "r²SCAN single point with band energies, 3 runs (52 atoms, 60 k-points, spin-polarised): from 47 s (bands at 15 k-points) to 2.4 min (bands at 102 k-points) on 16 vCPUs (AMD EPYC), summing to 4.3 min.", "Together these used 4.0 vCPU-hours."]}}